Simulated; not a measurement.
{"formula": "Sc6As2P3S", "space_group": "C2/m", "property": "orbital make-up of the electronic states", "method": {"name": "r²SCAN, with Löwdin's projections of the states", "program": "our DFT code", "known_error": "In our tests on 61 crystals, our DFT code and VASP agreed within 0.05 eV on a centre and 1 point on a share nine times in ten, but another choice of orbitals often changes a share by 10 to 60% of itself, and typically moves a centre by 0.1 eV, or by 0.3 for an early metal's d and 0.7 for a metal's p."}, "notes": ["Our DFT code projects the states on free atoms' orbitals, made orthogonal by Löwdin's method, and our own script averages over energy, so counts and shares are approximate.", "A shell's centre is the mean energy of the middle 80% of its filled states, over all its element's atoms, and its marks are the means around their 10% and 90% points. Its count includes its share of the bonds, so a formally empty shell has one too.", "Energies are from the Fermi level, and states are counted down to −17 eV. A shell may have gaps between its marks, so its centre is a mean and needn't be a level. Weight in a distant band can pull a mark far out, and the centre too.", "Densities of states are of both spins, and are converged to about 5%, except beside narrow peaks and in dips. Those at the Fermi level are averaged over about 0.1 eV, so beside a steep edge they take in its tail.", "The rest of the states lies in shells that aren't named, such as most elements' outer s, or in no orbital, as between the atoms. Most metals' empty p shells aren't projected on, so their neighbours' counts and shares take in part of that weight.", "The d shell of Sc is wide enough to take in part of the neighbours' states, so its weight in the filled states and at the Fermi level can be too high."], "values": {"filled_shells": {"Sc 3d": {"electrons_per_atom": 1.8, "centre_eV": -3.14, "lower_mark_eV": null, "upper_mark_eV": -1.2}, "As 4s": {"electrons_per_atom": 1.6, "centre_eV": -11.08, "lower_mark_eV": -11.7, "upper_mark_eV": -9.9}, "As 4p": {"electrons_per_atom": 4.1, "centre_eV": -2.94, "lower_mark_eV": -4.7, "upper_mark_eV": -1.6}, "P 3p": {"electrons_per_atom": 4.1, "centre_eV": -3.18, "lower_mark_eV": -4.8, "upper_mark_eV": -1.9}, "S 3p": {"electrons_per_atom": 4.8, "centre_eV": -4.83, "lower_mark_eV": -5.7, "upper_mark_eV": -3.2}}, "states_at_the_fermi_level_per_eV_per_atom": 0.17, "mean_states_per_eV_per_atom_in_ranges_from_the_fermi_level": {"−1.5 to 0 eV": 0.13, "−0.3 to 0 eV": 0.16, "0 to 0.3 eV": 0.23, "0 to 1.5 eV": 0.48}, "shares_at_the_fermi_level_percent": {"Sc 3d": 80, "P 3p": 7, "As 4p": 6, "S 3p": 2, "the rest": 6}, "states_at_the_fermi_level_per_eV_per_atom_of_its_element": {"Sc 3d": 0.27, "As 4s": 0.001, "As 4p": 0.059, "P 3p": 0.046, "S 3p": 0.035}}, "structure": {"cell": {"a": 16.498, "b": 3.784, "c": 7.583, "beta": 103.33}, "sites": [["Sc", "4i", 0.1648, 0, 0.0875], ["Sc", "4i", 0.1677, 0, 0.5784], ["Sc", "4i", 0.4981, 0, 0.755], ["As", "4i", 0.3343, 0, 0.1686], ["P", "2a", 0, 0, 0], ["P", "4i", 0.334, 0, 0.6657], ["S", "2c", 0, 0, 0.5]], "relaxed_in": "r²SCAN", "starting_structure": "a calculated one from the Alexandria database"}, "ground_state": {"method": "r²SCAN", "program": "our DFT code", "energy_above_hull_meV_per_atom": 6, "magnetic_order": "none"}, "notes_on_the_results": {"notes": ["Part of Sc 3d lies far down, among the s bands, which pull its lower mark down to −8.2 eV, so that isn't given as a value.", "Within 1.5 eV of the Fermi level the density of states, per eV and atom and averaged over about 0.1 eV, is highest (0.94) at the upper end of that range. Within 1.5 eV of the Fermi level it is lowest (0.088) at −0.60 eV."]}, "run_times": {"this_property": ["Our DFT code, r²SCAN single point with density of states (12 atoms, 500 k-points, 2,916-point k-mesh for the density of states): 89 s on 16 vCPUs (AMD EPYC)."]}}